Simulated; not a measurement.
{"formula": "GaVO4", "space_group": "C2/m", "property": "spin–orbit splittings at the band edges", "method": {"name": "r²SCAN with spin–orbit coupling", "program": "dft", "known_error": "In our tests on 11 semiconductors with no atom heavier than tellurium, r²SCAN's split-off energies were typically 5% under the measured ones (in Carrier and Wei, arXiv:cond-mat/0403409), while its gaps are usually too narrow, and its spin splittings have had only one test against measurement (Sakano et al., arXiv:1205.3005)."}, "notes": ["The bands, and so the gap, were made self-consistent with spin–orbit coupling, with no atom moved.", "The crystal has an inversion, which with time reversal keeps every level twofold, so no band's spins are split.", "Coordinates of k are in the reciprocal axes of the conventional cell.", "The remaining notes are on the crystal's structure and ground state.", "In our tests on thirteen oxides of pentavalent V, the gap in r²SCAN was from 13% narrower than the measured one to 30% wider, and more often wider."], "structure": {"cell": {"a": 12.028, "b": 3.615, "c": 6.548, "beta": 107.58}, "sites": [["Ga", "4i", 0.1991, 0, 0.3076], ["V", "4i", 0.0996, 0, 0.7348], ["O", "4i", 0.0488, 0, 0.3491], ["O", "4i", 0.1366, 0, 0.9978], ["O", "4i", 0.2557, 0, 0.6515], ["O", "4i", 0.3712, 0, 0.3046]], "relaxed_in": "r²SCAN", "starting_structure": "a calculated one from the Alexandria database"}, "values": {"r²SCAN_gap_without_the_coupling_eV": 2.57, "r²SCAN_gap_with_the_coupling_eV": 2.56, "valence_top_at": "near k = (0.01, 0.53, 0)", "conduction_bottom_at": "near k = (0.92, 0.33, −0.33)", "valence_spin_splitting_meV": 0, "valence_spin_splitting_coefficient_α_eV_Å": 0, "conduction_spin_splitting_meV": 0, "conduction_spin_splitting_coefficient_α_eV_Å": 0}, "ground_state": {"method": "r²SCAN", "program": "dft", "energy_above_hull_meV_per_atom": 24, "magnetic_order": "none"}, "notes_on_the_results": {"notes": ["Without the coupling, neither edge is a threefold level that lies clear of the other bands, so no split-off energy is given.", "The remaining notes are on the crystal's structure and ground state.", "The crystal lies 24 meV per atom above another structure of this formula, one built by analogy with a form of InVO₄, in space group Cmcm."]}, "run_times": {"this_property": ["r²SCAN+SOC single point with band energies (12 atoms, 80 k-points, with a search for the band edges over many further k-points): 12 s on 16 vCPUs (AMD EPYC)."]}}